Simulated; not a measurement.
{"formula": "VSbO4", "space_group": "I4_1md", "property": "phonon spectrum", "method": {"name": "harmonic phonons by finite displacements in r²SCAN", "program": "The DFT code for the forces and phonopy 4.13 for the interpolation, with our own scripts for the force constants and sums", "known_error": "In our tests of r²SCAN on magnetic insulators, mostly with a U, the highest optical frequency at Γ, without any longitudinal shift, was typically 1% from the measured one and at worst 35% (17 crystals), and the entropy, which lacks the spins' part, up to 22% too low (4)."}, "notes": ["The force constants are from frozen waves at 4 distinct wavevectors, on a superlattice that is at least 11 Å across.", "The sums over the modes are given whether or not the crystal survives to each temperature, and leave out anharmonicity, thermal expansion and the spins' part.", "An instability between the calculated wavevectors could be missed, as could a weak one to a uniform strain.", "The Debye temperature is that of a Debye spectrum with the same mean frequency, and can lie far from the usual one, which rests on the sound waves.", "The dispersion's lines are in the reciprocal axes of the conventional cell, and run from Γ up to the wave that doubles the primitive cell. A point with * is interpolated, which is least sure for the lowest branches, and can make a real mode imaginary. Without the LO–TO splitting, its longitudinal modes may be too low at ζ = 0, and any interpolated point is less sure.", "Wavevectors q are in the reciprocal axes of the conventional cell.", "The values leave out spin–orbit coupling.", "The remaining notes are on the crystal's structure and ground state.", "r²SCAN can choose the wrong magnetic order, or give one to a crystal that really has none."], "caution": "Some of these results are doubtful; see the notes after them.", "structure": {"cell": {"a": 6.517, "c": 6.215}, "sites": [["V", "4a", 0, 0, 0], ["Sb", "4a", 0, 0, 0.4862], ["O", "8b", 0, 0.1923, 0.7371], ["O", "8b", 0, 0.1983, 0.2463]], "relaxed_in": "r²SCAN", "starting_structure": "a calculated one from the Materials Project"}, "values": {"has_imaginary_modes": false, "highest_frequency_cm-1": 764, "optical_frequencies_at_gamma_cm-1": [146, 154, 154, 195, 242, 242, 280, 280, 283, 290, 313, 313, 347, 347, 379, 385, 410, 454, 454, 475, 504, 508, 534, 534, 548, 564, 564, 617, 617, 650, 710, 713, 759], "frequencies_at_zone_boundary_cm-1": {"q = (0, 0, 1)": [100, 100, 151, 151, 197, 197, 231, 231, 268, 268, 277, 277, 296, 296, 327, 327, 371, 371, 404, 404, 440, 440, 500, 500, 523, 523, 560, 560, 570, 570, 619, 619, 700, 700, 741, 741], "q = (1/2, 0, 1/2)": [105, 144, 153, 182, 187, 214, 221, 222, 247, 274, 278, 287, 299, 305, 312, 318, 333, 363, 364, 378, 475, 480, 492, 513, 516, 538, 541, 556, 574, 611, 612, 645, 691, 698, 720, 749], "q = (1/2, 1/2, 0)": [134, 134, 171, 171, 185, 185, 204, 204, 247, 247, 278, 278, 294, 294, 314, 314, 399, 399, 403, 403, 454, 454, 496, 496, 520, 520, 543, 543, 602, 602, 631, 631, 693, 693, 749, 749]}, "dispersion_cm-1": {"(ζ, 0, 0)": {"ζ = 0": [0, 0, 0, 146, 154, 154, 195, 242, 242, 280, 280, 283, 290, 313, 313, 347, 347, 379, 385, 410, 454, 454, 475, 504, 508, 534, 534, 548, 564, 564, 617, 617, 650, 710, 713, 759], "ζ = 1/2*": [65, 91, 166, 177, 181, 193, 196, 219, 235, 263, 283, 286, 290, 299, 318, 338, 375, 385, 398, 409, 446, 457, 485, 499, 515, 528, 540, 560, 564, 601, 619, 634, 687, 705, 715, 761], "ζ = 1": [100, 100, 151, 151, 197, 197, 231, 231, 268, 268, 277, 277, 296, 296, 327, 327, 371, 371, 404, 404, 440, 440, 500, 500, 523, 523, 560, 560, 570, 570, 619, 619, 700, 700, 741, 741]}, "(ζ, ζ, 0)": {"ζ = 0": [0, 0, 0, 146, 154, 154, 195, 242, 242, 280, 280, 283, 290, 313, 313, 347, 347, 379, 385, 410, 454, 454, 475, 504, 508, 534, 534, 548, 564, 564, 617, 617, 650, 710, 713, 759], "ζ = 1/4*": [65, 108, 118, 169, 171, 175, 179, 223, 227, 277, 289, 290, 292, 304, 314, 332, 366, 393, 394, 409, 450, 460, 480, 504, 509, 534, 545, 546, 577, 586, 617, 623, 680, 707, 709, 764], "ζ = 1/2": [134, 134, 171, 171, 185, 185, 204, 204, 247, 247, 278, 278, 294, 294, 314, 314, 399, 399, 403, 403, 454, 454, 496, 496, 520, 520, 543, 543, 602, 602, 631, 631, 693, 693, 749, 749]}, "(0, 0, ζ)": {"ζ = 0": [0, 0, 0, 146, 154, 154, 195, 242, 242, 280, 280, 283, 290, 313, 313, 347, 347, 379, 385, 410, 454, 454, 475, 504, 508, 534, 534, 548, 564, 564, 617, 617, 650, 710, 713, 759], "ζ = 1/2*": [109, 109, 156, 156, 205, 215, 227, 227, 242, 278, 278, 281, 290, 307, 307, 313, 337, 359, 359, 385, 474, 474, 512, 515, 515, 516, 549, 565, 574, 574, 612, 612, 675, 702, 727, 750], "ζ = 1": [100, 100, 151, 151, 197, 197, 231, 231, 268, 268, 277, 277, 296, 296, 327, 327, 371, 371, 404, 404, 440, 440, 500, 500, 523, 523, 560, 560, 570, 570, 619, 619, 700, 700, 741, 741]}}, "density_of_states": {"bin_width_cm-1": 40, "percent_of_modes": [0, 1, 2, 4, 8, 8, 6, 12, 5, 7, 1, 5, 8, 9, 4, 7, 1, 6, 4, 0]}, "mean_frequency_cm-1": 404, "mean_frequency_by_element_cm-1": {"V": 303, "Sb": 236, "O": 471}, "debye_temperature_of_the_mean_frequency_K": 775, "widest_gap_cm-1": 30, "branch_groups": [{"branches": 20, "range_cm-1": [0, 410], "kinetic_energy_percent": {"O": 46, "Sb": 27, "V": 27}}, {"branches": 16, "range_cm-1": [440, 764], "kinetic_energy_percent": {"O": 93}}], "zero_point_energy_meV_per_atom": 75.1, "vibrational_free_energy_meV_per_atom": {"50 K": 75, "100 K": 74, "200 K": 68, "298 K": 56, "600 K": -17, "1000 K": -168}, "vibrational_entropy_J_per_K_mol_atoms": {"50 K": 0.5, "100 K": 2.6, "200 K": 9.1, "298 K": 15.4, "600 K": 30.0, "1000 K": 42.0}, "isochoric_heat_capacity_J_per_K_mol_atoms": {"50 K": 1.3, "100 K": 5.6, "200 K": 13.5, "298 K": 18.0, "600 K": 22.8, "1000 K": 24.1}, "isochoric_specific_heat_at_298_K_J_per_g_K": 0.457, "mean_on_site_force_constant_N_per_m": {"V": 316, "Sb": 527, "O": 237}, "rms_displacement_along_one_axis_at_298_K_Å": {"V": 0.056, "Sb": 0.051, "O": 0.07}, "rms_displacement_along_one_axis_at_0_K_Å": {"V": 0.036, "Sb": 0.028, "O": 0.052}, "rms_displacement_by_axis_at_298_K_Å": {"V": {"c": 0.053, "perpendicular to c": 0.058}, "Sb": {"c": 0.05, "perpendicular to c": 0.051}, "O": {"c": 0.064, "perpendicular to c": 0.073}}}, "ground_state": {"method": "r²SCAN", "program": "dft", "energy_above_hull_meV_per_atom": 0, "magnetic_order": "ferromagnetic"}, "notes_on_the_results": {"notes": ["With so small a gap the electrons are smeared by 0.15 eV, as a metal's are, which can put some of them across it.", "The band gap in r²SCAN is too small for Born charges, so the LO–TO splitting is left out near Γ, and the top of each band of modes may be too low. So may the highest frequency, and any gap between the bands may be too wide or not be real.", "The zone's boundary is listed only where a wave doubles the cell. The softest mode there has 67% of its kinetic energy on Sb, 19% on V and 13% on O, and moves the atoms mostly perpendicular to c. Sb moves furthest.", "The forces are those of its calculated ferromagnetic order at 0 K.", "The remaining notes are on the crystal's structure and ground state.", "The gap depends on the magnetic order: on the k-points of the final runs in r²SCAN, an order with opposed spins at +2.3 meV per V has a gap about 0.3 eV wider than the given order's.", "Without a U, the gap in r²SCAN of a compound with moments on an open d shell can be several times too narrow."]}, "run_times": {"this_property": ["r²SCAN single point (12 atoms, 8×8×8 k-mesh, spin-polarised): 31 s on 4 vCPUs (AMD EPYC).", "r²SCAN single point, 49 runs (spin-polarised): from 35 s (12 atoms, 8×8×8 k-mesh) to 2.2 min (24 atoms, 256 k-points) on 16 vCPUs (AMD EPYC), summing to 68 min.", "phonopy, phonon spectrum and thermal properties from given force constants (12 atoms): 2 s on 4 vCPUs (AMD EPYC).", "phonopy, phonon density of states from given force constants (12 atoms): 3 s on 4 vCPUs (AMD EPYC).", "phonopy, phonon dispersion from given force constants (12 atoms): 2 s on 4 vCPUs (AMD EPYC).", "Together these used 18 vCPU-hours."]}}